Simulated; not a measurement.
{"formula": "MgSO4·4H2O", "space_group": "P2_1/c", "property": "refractive index and optical absorption", "method": {"name": "r²SCAN+rVV10 by independent particles, moved to HSE06's gap, without excitons, local fields, phonons or spin–orbit coupling", "program": "dft", "known_error": "In our tests on three crystals of molecules or rare-gas atoms the refractive index was 6 to 9% too high, partly because their relaxed cells are denser than the measured ones."}, "notes": ["The onsets rest on HSE06's gap, which is too narrow in such crystals, and leave out excitons, which lower a real edge and so take back much of that error, or reverse it. In our two tests, that gap lay 0.3 and 0.4 eV above the measured edge of absorption.", "The remaining notes are on the crystal's structure and ground state.", "In a crystal of molecules, the gap in r²SCAN+rVV10 was typically 35 to 45% narrower than by G₀W₀ in our tests."], "values": {"refractive_index_at_long_wavelengths": 1.51, "electronic_permittivity": 2.29, "refractive_index_at_589_nm": 1.52, "refractive_index_at_589_nm_by_polarisation": {"perpendicular to the bc plane": 1.51, "along c": 1.53, "along b": 1.53}, "birefringence_at_long_wavelengths": 0.015, "birefringence_at_589_nm": 0.015, "abbe_number": 90, "onset_of_direct_absorption_at_1_per_μm_eV": 8.04, "onset_above_band_gap_eV": 0.61, "onset_of_direct_absorption_at_10_per_μm_eV": 9.37, "direct_absorption_at_589_nm_per_μm": 0, "efficiency_of_an_ideal_solar_cell_0.5_μm_thick_by_direct_absorption_percent": 0.0}, "measured": ["Measured: refractive index 1.491 (leonhardtite (starkeyite), at 589 nm, middle principal value).", "Measured: refractive index 1.49 (leonhardtite (starkeyite), at 589 nm, least principal value).", "Measured: refractive index 1.497 (leonhardtite (starkeyite), at 589 nm, greatest principal value)."], "structure": {"cell": {"a": 5.794, "b": 13.444, "c": 9.681, "beta": 126.13}, "sites": [["Mg", "4e", 0.151, 0.1038, 0.2228], ["H", "4e", 0.0428, 0.7362, 0.7199], ["H", "4e", 0.1076, 0.0872, 0.483], ["H", "4e", 0.1359, 0.5223, 0.1701], ["H", "4e", 0.1418, 0.1911, 0.7247], ["H", "4e", 0.3362, 0.6839, 0.0401], ["H", "4e", 0.3803, 0.094, 0.0439], ["H", "4e", 0.3597, 0.5958, 0.942], ["H", "4e", 0.4698, 0.1914, 0.1529], ["S", "4e", 0.3714, 0.6076, 0.6738], ["O", "4e", -0.0067, 0.0783, 0.3594], ["O", "4e", 0.0373, 0.2494, 0.2174], ["O", "4e", 0.2399, 0.5471, 0.7391], ["O", "4e", 0.2572, 0.5757, 0.4981], ["O", "4e", 0.3132, 0.7135, 0.6795], ["O", "4e", 0.3172, 0.1424, 0.0891], ["O", "4e", 0.3135, 0.0907, 0.715], ["O", "4e", 0.4437, 0.6243, 0.055]], "relaxed_in": "r²SCAN+rVV10", "starting_structure": "a measured one from the Crystallography Open Database"}, "ground_state": {"method": "r²SCAN+rVV10", "program": "dft", "energy_above_hull_meV_per_atom": 1, "magnetic_order": "none"}, "notes_on_the_results": {"notes": ["Every transition is moved up by 1.32 eV, which makes the least direct gap 7.46 eV, as in HSE06. The band gap in HSE06 is 7.42 eV, and without phonons nothing is absorbed between the two.", "The transition across r²SCAN+rVV10's least direct gap, at Γ, is forbidden or nearly so: its Kane energy 2|p|²/m is under 0.01 eV. The first transition at that point whose mean Kane energy is 1 eV or more lies 0.96 eV higher.", "Direct absorption that is under 1 per μm, but can still matter in a thick piece, begins at the least direct gap of 7.46 eV.", "Some polarisation reaches 1 per μm at 7.98 eV, and at 8.35 eV all of them do, a spread of 0.36 eV. The first polarisation lies nearly perpendicular to the bc plane and the last at 25° from c, 70° apart.", "Up to 14 eV, the mean ε₂, smoothed by 0.1 eV, has a peak of 2.7 at 11.3 eV."]}, "run_times": {"this_property": ["HSE06 single point with band energies (72 atoms, 12 k-points, bands at 7 k-points): 48 s on 32 vCPUs (Intel Xeon).", "r²SCAN+rVV10 single point with independent-particle optics (72 atoms, 36 k-points, 18-point k-mesh for the optics, 311 bands, k·p interpolation between the k-points): 1.7 min on 16 vCPUs (Intel Xeon).", "r²SCAN+rVV10 single point with independent-particle optics (72 atoms, 36 k-points, 1 k-point for the optics, 118 empty bands): 26 s on 16 vCPUs (AMD EPYC).", "Together these used 60 vCPU-minutes."]}}